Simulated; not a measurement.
{"property": "formation energy and charge levels of a defect in a 2D semiconductor or insulator", "host": "monolayer ZrS₂ (1T)", "formula": "ZrS2", "defect": "Mn on a site of Zr", "symbol": "Mn_Zr", "series": ["Atoms on a site of Zr, in monolayer ZrS₂, with what is put in changing", "Monolayers with Mn on the site of a cation, with the host changing"], "method": "Plane-wave PAW DFT in our DFT code, on a free-standing monolayer that repeats only in its plane, with no symmetry and no vibrations. r²SCAN+rVV10 made 76 rough relaxations in a cell of 36 sites at one k-point, from different sites, remade bonds, random moves and net spins, and from the lowest neutral shapes among 120 relaxations in the learned potential PET-MAD and in another. r²SCAN+rVV10 relaxed the lowest few at each charge in the main cell of 108 sites at Γ, and HSE06, which has no dispersion here, relaxed the lowest few of those, and each charge's shape at the next. r²SCAN+rVV10 also tried HSE06's lowest. rev-vdW-DF2 relaxed only r²SCAN+rVV10's lowest, or failing that HSE06's. Each of these three functionals has its own lattice, which is held. Forces were brought under 0.025 eV/Å. The charges from −2 to +2 were tried. The screened hybrid is a single point on HSE06's structure. It is r²SCAN with a share of exact exchange that follows the sheet's calculated screening, from 9% at short range to 100% at long range. Spin–orbit coupling is only in the values that name it, which are single points with any moment along the normal. Each listed charge's lowest state in the main cell was tested by our DFT code's search for lower electronic states. A charged cell is corrected to a lone defect by our own form of the dielectric-slab correction (after Komsa and others, Phys. Rev. X 4, 031044), with r²SCAN+rVV10's static polarisabilities and the far atoms' potentials.", "lab_check_and_known_error": "This kind missed its lab check for levels, sites and ionisation energies, and passed it for the type of doping. The levels were measured by tunnelling in Mo and W dichalcogenides on substrates, while these sheets are free, and are themselves uncertain by 0.1 to 0.35 eV. With spin–orbit shifts added, HSE06's one-electron levels missed 21 measured depths by 0.30 eV on average (14% of the gap, against a mark of 10%), mostly by being shallower, and ordered 87% of clearly different pairs rightly. Its charge transition levels missed 12 by 0.29 eV (15%), the screened hybrid's by 0.27 (14%), and both ordered only 55% rightly. HSE06 had the measured type of doping in 24 of 26 cases, and the site, shape or spin in 10 of 14, some of them measured on thicker crystals, and two hosts' ionisation energies missed by 3% on average. Before doubtful measurements were set aside those were 25 of 29, 10 of 15 and, for three hosts, 6%. No formation energy was checked against a measurement. In r²SCAN+rVV10, and mostly in Mo and W dichalcogenides, a cell about twice as large moved formation energies and levels by 0.02 eV on average (under 1% of the mean energy or gap), though a shallow carrier's can move by 0.2. In that functional VASP repeated 49 formation energies to 0.02 eV on average (0.7% of their mean size), and 99 levels to under 0.01 eV (0.3% of the gap). In 59 cases from across this kind, a search with three times the starts found an HSE06 state that was over 0.1 eV lower (4% of a typical gap) at 10 of 195 charges, by up to 0.85 eV, though at none in a Mo or W dichalcogenide.", "definitions": "A defect counts as named while its guests stay near their sites and no other atom leaves its own by most of a bond. Other defects of the same atoms, such as swaps, weren't searched in full. Charge transition levels are thermodynamic, between the lowest shapes and spins found at each charge, and include the weakly screened energy of charging a sheet in vacuum. Of the band gaps, only the screened hybrid's and G₀W₀'s have that energy too, so a level just beyond another method's edge (a negative depth) can be inside a free sheet's gap. The screened hybrid's depths can be a few tenths of an eV too large, as its gap is mostly wider than G₀W₀'s and lacks spin–orbit coupling. A substrate or a dielectric would narrow the gap, and make donors and acceptors shallower. A carrier spreads over the cell if its mean weight on the outer half of the atoms is over 60% of that on all. A charge that is only such a carrier isn't counted, and a method that doesn't hold a charge has no value for its levels. A defect that is positive at mid-gap acts as a donor, and one that is negative as an acceptor, while a neutral one may still be a deep trap. There two charges are given where a level lies within 0.1 eV, and a neutral defect's spread carrier counts as given up. The screening length is 2π times the in-plane polarisability. One-electron levels are Kohn–Sham eigenvalues above that method's valence band, aligned by the far atoms with no charge correction. They're among the ten bands on either side of the last filled one, less those that spread over the cell. Without spin or spin–orbit coupling each holds two electrons. HSE06's solid reservoirs have r²SCAN+rVV10's cells, which are scaled to its own minimum unless they hold layers, chains or molecules. In a limit that is rich in one of the host's elements, the monolayer sets the other's, and no further compound is considered. A method in which the monolayer is unstable against its elements has no such limits. Heights count from the bent sheet, and nearest atoms are in Å from the defect's middle, with z along the normal. Moments are Hirshfeld's. A small v is a vacancy.", "notes": ["The functionals differ over magnetic metals, and HSE06 suits them least, so formation energies from metallic Mn are less sure, though the levels don't rest on that. In HSE06, r²SCAN+rVV10 and rev-vdW-DF2 that metal has 4.0, 2.8 and 0.5 μB, and a cohesion of 2.3, 3.3 and 4.0 eV an atom.", "In HSE06 and the screened hybrid the charge +2 is stable over less than 0.15 eV, which is within the method's error."], "host_values": {"lattice_constants_Å": {"HSE06": [3.678], "r²SCAN+rVV10": [3.678], "rev-vdW-DF2": [3.664]}, "bonds_in_HSE06_Å": {"Zr–S": [2.56]}, "band_gap_eV": {"HSE06": 2.05, "screened hybrid": 2.86, "r²SCAN+rVV10": 1.54, "rev-vdW-DF2": 1.14, "r²SCAN+rVV10 with spin–orbit coupling": 1.49, "G₀W₀ from r²SCAN, on HSE06's structure": 2.77}, "valence_band_from_the_vacuum_eV": {"HSE06": -7.11, "screened hybrid": -7.51, "r²SCAN+rVV10": -6.8, "rev-vdW-DF2": -6.59, "r²SCAN+rVV10 with spin–orbit coupling": -6.76}, "static_screening_length_in_r²SCAN+rVV10_Å": 122.3, "carriers_trapped_by_the_perfect_sheet": {"about": "In the same cells and methods, the sheet with no defect was searched for a pair of holes or of electrons that traps itself, from joined atoms and broken bonds, and in HSE06 for a single carrier, from a few distortions. A positive depth means that they are lower trapped than in the band, and a negative one that the state is metastable. No barrier to trapping was calculated, and none of this was checked against a measurement.", "states": [{"carriers": "two holes", "structure_in_HSE06": "Of the host's atoms, these have drawn together: S–S from 3.68 to 2.08 Å. Of the host's atoms, these have drawn apart: S–Zr from 2.56 to 3.67 Å (×2). The sheet bends by 0.3 Å across the cell.", "transition": "(+2/0)", "above_the_valence_band_eV": {"HSE06": -0.04, "screened hybrid": 0.24, "r²SCAN+rVV10": -0.44}}]}, "formation_energy_eV_per_formula_unit": {"HSE06": -5.29, "r²SCAN+rVV10": -5.19, "rev-vdW-DF2": -4.7}}, "formation_energy_when_neutral_eV": {"from α-Mn and hcp Zr": {"HSE06": 3.89, "r²SCAN+rVV10": 3.56, "rev-vdW-DF2": 3.74}, "on the two limits": "They are lower bounds, since a guest's own compounds with the host's elements may form first, which can raise them by several eV.", "Zr-rich, with Mn from α-Mn": {"HSE06": 3.89, "r²SCAN+rVV10": 3.56, "rev-vdW-DF2": 3.74}, "S-rich, with Mn from α-Mn": {"HSE06": -1.41, "r²SCAN+rVV10": -1.63, "rev-vdW-DF2": -0.96}}, "charge_with_the_Fermi_level_at_mid_gap": {"HSE06": "0 or -1", "screened hybrid": "0 or -1", "r²SCAN+rVV10": "0", "rev-vdW-DF2": "0"}, "charges_stable_within_the_gap": {"HSE06": [2, 0, -1, -2], "screened hybrid": [2, 0, -1, -2]}, "charge_transition_levels": [{"transition": "(+2/+1)", "caution": "Some of these results are doubtful; see the notes after them.", "from_the_vacuum_eV": {"HSE06": -6.86, "screened hybrid": -6.74, "r²SCAN+rVV10": -6.48, "rev-vdW-DF2": -6.25, "r²SCAN+rVV10 with spin–orbit coupling": -6.48}, "above_the_valence_band_eV": {"HSE06": 0.25, "screened hybrid": 0.76, "r²SCAN+rVV10": 0.32, "rev-vdW-DF2": 0.34, "r²SCAN+rVV10 with spin–orbit coupling": 0.28}, "below_the_conduction_band_eV": {"HSE06": 1.8, "screened hybrid": 2.09, "r²SCAN+rVV10": 1.22, "rev-vdW-DF2": 0.8, "r²SCAN+rVV10 with spin–orbit coupling": 1.22}, "notes_on_the_results": {"caution": ["At the charge +1 the carrier is lower when spread over the cell in r²SCAN+rVV10, where a higher state that holds it is counted. In HSE06 the charge +1 is never the lowest (negative U)."]}}, {"transition": "(+1/0)", "caution": "Some of these results are doubtful; see the notes after them.", "from_the_vacuum_eV": {"HSE06": -7.09, "screened hybrid": -7.43, "r²SCAN+rVV10": -7.64, "rev-vdW-DF2": -7.72, "r²SCAN+rVV10 with spin–orbit coupling": -7.64}, "above_the_valence_band_eV": {"HSE06": 0.01, "screened hybrid": 0.08, "r²SCAN+rVV10": -0.84, "rev-vdW-DF2": -1.13, "r²SCAN+rVV10 with spin–orbit coupling": -0.88}, "below_the_conduction_band_eV": {"HSE06": 2.04, "screened hybrid": 2.78, "r²SCAN+rVV10": 2.37, "rev-vdW-DF2": 2.27, "r²SCAN+rVV10 with spin–orbit coupling": 2.38}, "notes_on_the_results": {"caution": ["In HSE06 and the screened hybrid the perfect sheet's own level for trapped holes is deeper than this one or within 0.2 eV of it, so in this step the defect holds them little better, if at all. At the charge +1 the carrier is lower when spread over the cell in r²SCAN+rVV10, where a higher state that holds it is counted. In HSE06 the charge +1 is never the lowest (negative U)."]}}, {"transition": "(0/-1)", "from_the_vacuum_eV": {"HSE06": -6.12, "screened hybrid": -6.01, "r²SCAN+rVV10": -5.75, "rev-vdW-DF2": -5.54, "r²SCAN+rVV10 with spin–orbit coupling": -5.74}, "above_the_valence_band_eV": {"HSE06": 0.99, "screened hybrid": 1.5, "r²SCAN+rVV10": 1.05, "rev-vdW-DF2": 1.06, "r²SCAN+rVV10 with spin–orbit coupling": 1.01}, "below_the_conduction_band_eV": {"HSE06": 1.06, "screened hybrid": 1.36, "r²SCAN+rVV10": 0.48, "rev-vdW-DF2": 0.08, "r²SCAN+rVV10 with spin–orbit coupling": 0.48}}, {"transition": "(-1/-2)", "from_the_vacuum_eV": {"HSE06": -5.5, "screened hybrid": -5.42, "r²SCAN+rVV10": -5.19, "rev-vdW-DF2": -5.0, "r²SCAN+rVV10 with spin–orbit coupling": -5.19}, "above_the_valence_band_eV": {"HSE06": 1.61, "screened hybrid": 2.09, "r²SCAN+rVV10": 1.61, "rev-vdW-DF2": 1.59, "r²SCAN+rVV10 with spin–orbit coupling": 1.57}, "below_the_conduction_band_eV": {"HSE06": 0.45, "screened hybrid": 0.77, "r²SCAN+rVV10": -0.07, "rev-vdW-DF2": -0.45, "r²SCAN+rVV10 with spin–orbit coupling": -0.08}}, {"transition": "(+2/0)", "from_the_vacuum_eV": {"HSE06": -6.98, "screened hybrid": -7.08, "r²SCAN+rVV10": -7.06, "rev-vdW-DF2": -6.99, "r²SCAN+rVV10 with spin–orbit coupling": -7.06}, "above_the_valence_band_eV": {"HSE06": 0.13, "screened hybrid": 0.42, "r²SCAN+rVV10": -0.26, "rev-vdW-DF2": -0.39, "r²SCAN+rVV10 with spin–orbit coupling": -0.3}, "below_the_conduction_band_eV": {"HSE06": 1.92, "screened hybrid": 2.44, "r²SCAN+rVV10": 1.8, "rev-vdW-DF2": 1.53, "r²SCAN+rVV10 with spin–orbit coupling": 1.8}, "notes_on_the_results": {"caution": ["In HSE06 and the screened hybrid the perfect sheet's own level for trapped holes is deeper than this one or within 0.2 eV of it, so in this step the defect holds them little better, if at all."]}}], "agreement_of_the_methods": "HSE06, r²SCAN+rVV10 and rev-vdW-DF2 agree on the sign of the formation energy from the elements, and span 0.33 eV, or 8% of the largest. HSE06, screened hybrid, r²SCAN+rVV10 and rev-vdW-DF2 agree on its charge at mid-gap, though a level lies close to there. From the vacuum, the 4 functionals' (+2/+1) levels span 0.61 eV, or 30% of HSE06's gap. From the vacuum, the 4 functionals' (+1/0) levels span 0.63 eV, or 31% of HSE06's gap. From the vacuum, the 4 functionals' (0/-1) levels span 0.58 eV, or 28% of HSE06's gap. From the vacuum, the 4 functionals' (-1/-2) levels span 0.50 eV, or 24% of HSE06's gap. From the vacuum, the 4 functionals' (+2/0) levels span 0.10 eV, or 5% of HSE06's gap.", "states": [{"charge": 2, "method": "HSE06", "net_spin_μB": 3, "structure": "One Mn lies 0.07 Å along the normal and 0.05 Å sideways from a site of Zr, with 6 S at 2.35 (×2), 2.37 (×3) and 2.43 Å and 2 Zr at 3.61 Å. Of the host's atoms, these have drawn together: S–S from 3.68 to 2.03 Å. Of the host's atoms, these have drawn apart: S–Zr from 2.56 to 3.70 Å (×2). The sheet bends by 0.2 Å across the cell.", "largest_moments_μB": ["Mn 3.43", "S -0.13", "S -0.13", "S -0.10", "S -0.05"], "Bader_charges_e": ["Mn +1.33"], "one_electron_levels_in_the_gap_eV": {"HSE06": ["1.54 (×2): up, empty, 61% on S, 24% on Mn, 16% on Zr"], "r²SCAN+rVV10 with spin–orbit coupling": ["1.16 (×2): empty"]}, "charge_correction_eV": 1.75, "nearest_atoms": ["Mn 0.00 0.00 -0.21", "S 1.59 -0.25 1.52", "S 0.58 1.51 1.52", "S -1.67 -0.97 1.18", "S 0.11 -1.97 -1.49", "S -1.65 1.08 -1.49", "S 1.78 1.02 -1.52", "Zr -3.61 0.04 -0.18", "Zr -1.78 -3.15 -0.18", "Zr 2.02 3.23 -0.23", "Zr 3.81 0.14 -0.23", "Zr -2.04 3.33 -0.37", "Zr 1.86 -3.43 -0.37"]}, {"charge": 1, "method": "HSE06", "net_spin_μB": 4, "structure": "One Mn lies 0.16 Å along the normal and 0.08 Å sideways from a site of Zr, with 6 S at 2.37 (×3), 2.38, 2.71 and 2.73 Å and 2 Zr at 3.57 Å. Of the host's atoms, these have drawn together: S–S from 3.68 to 2.04 Å. Of the host's atoms, these have drawn apart: S–Zr from 2.56 to 3.64 Å (×2). The sheet bends by 0.2 Å across the cell.", "largest_moments_μB": ["Mn 3.97", "S -0.11", "S -0.11", "S 0.06"], "Bader_charges_e": ["Mn +1.32"], "one_electron_levels_in_the_gap_eV": {"HSE06": ["0.08: up, filled, 74% on S, 17% on Mn, 9% on Zr", "1.72: up, empty, 62% on S, 21% on Mn, 17% on Zr"], "r²SCAN+rVV10 with spin–orbit coupling": ["0.40: filled", "1.24: empty"]}, "charge_correction_eV": 0.44, "nearest_atoms": ["Mn 0.00 0.00 -0.29", "S 1.66 -0.22 1.40", "S 0.64 1.55 1.40", "S -1.74 1.07 -1.48", "S 0.06 -2.04 -1.48", "S -1.81 -1.05 1.43", "S 2.00 1.16 -1.75", "Zr -1.77 -3.08 0.03", "Zr -3.56 0.01 0.04", "Zr 2.08 3.22 -0.39", "Zr 3.83 0.19 -0.40", "Zr -2.01 3.30 -0.36", "Zr 1.85 -3.39 -0.37"], "next_states_found": [{"higher_by_eV": {"HSE06": 0.16}, "net_spin_μB": 2, "structure": "One Mn lies 0.07 Å sideways from a site of Zr, with 6 S at 2.39 (×5) and 2.40 Å and 5 Zr at 3.65 (×3) and 3.73 (×2) Å. Its moments are opposed (a broken-symmetry state), so this isn't a true gap between multiplets."}]}, {"charge": 0, "method": "HSE06", "net_spin_μB": 3, "structure": "One Mn lies on a site of Zr, with 6 S at 2.41 Å and 6 Zr at 3.64 Å.", "largest_moments_μB": ["Mn 3.44", "S -0.08", "S -0.08", "S -0.08", "S -0.08", "S -0.08", "S -0.08"], "Bader_charges_e": ["Mn +1.38"], "one_electron_levels_in_the_gap_eV": {"HSE06": ["1.57 (×2): up, empty, 56% on S, 25% on Mn, 19% on Zr"], "r²SCAN+rVV10 with spin–orbit coupling": ["1.19 (×2): empty"]}, "nearest_atoms": ["Mn 0.00 0.00 0.01", "S 0.00 -1.97 -1.36", "S 1.71 0.99 -1.36", "S -1.71 0.99 -1.37", "S 1.71 -0.99 1.39", "S -1.71 -0.99 1.39", "S 0.00 1.98 1.39", "Zr -1.82 3.15 0.01", "Zr 3.64 0.00 0.02", "Zr 1.82 3.15 0.02", "Zr -3.64 0.00 0.01", "Zr 1.82 -3.15 0.01", "Zr -1.82 -3.15 0.01"], "next_states_found": [{"higher_by_eV": {"HSE06": 0.95}, "net_spin_μB": 5, "structure": "One Mn lies 0.33 Å along the normal from a site of Zr, with 6 S at 2.49 (×2), 2.60 (×2), 2.63 and 2.72 Å and 4 Zr at 3.58 (×2) and 3.74 (×2) Å. Of the host's atoms, these have drawn together: S–S from 3.68 to 2.10 Å. Of the host's atoms, these have drawn apart: S–Zr from 2.56 to 3.64 Å (×2). The sheet bends by 0.2 Å across the cell."}]}, {"charge": -1, "method": "HSE06", "net_spin_μB": 4, "structure": "One Mn lies on a site of Zr, with 6 S at 2.42 (×4) and 2.73 (×2) Å and 6 Zr at 3.57 (×2) and 3.63 (×4) Å. The sheet bends by 0.2 Å across the cell.", "largest_moments_μB": ["Mn 3.95", "S 0.06", "S 0.06"], "Bader_charges_e": ["Mn +1.37"], "one_electron_levels_in_the_gap_eV": {"HSE06": ["0.11: up, filled, 73% on S, 17% on Mn, 10% on Zr", "1.77: up, empty, 52% on S, 27% on Mn, 21% on Zr"], "r²SCAN+rVV10 with spin–orbit coupling": ["0.45: filled", "1.29: empty"]}, "charge_correction_eV": 0.45, "nearest_atoms": ["Mn 0.00 0.00 0.00", "S 0.07 2.02 1.32", "S 1.79 -0.95 1.32", "S -0.07 -2.02 -1.32", "S -1.79 0.95 -1.32", "S -1.90 -1.10 1.63", "S 1.90 1.10 -1.63", "Zr -1.79 3.09 0.00", "Zr 1.79 -3.09 0.00", "Zr 1.85 3.12 -0.21", "Zr -1.85 -3.12 0.20", "Zr 3.63 0.04 -0.21", "Zr -3.63 -0.04 0.21"]}, {"charge": -2, "method": "HSE06", "net_spin_μB": 5, "structure": "One Mn lies on a site of Zr, with 6 S at 2.63 Å and 6 Zr at 3.59 Å.", "largest_moments_μB": ["Mn 4.50", "S 0.05", "S 0.05", "S 0.05", "S 0.05", "S 0.05", "S 0.05"], "Bader_charges_e": ["Mn +1.29"], "one_electron_levels_in_the_gap_eV": {"HSE06": ["0.46 (×2): up, filled, 68% on S, 22% on Mn, 10% on Zr"], "r²SCAN+rVV10 with spin–orbit coupling": ["0.80 (×2): filled"]}, "charge_correction_eV": 1.8, "nearest_atoms": ["Mn 0.00 0.00 0.00", "S 0.00 -2.18 -1.46", "S 0.00 2.18 1.46", "S 1.89 -1.09 1.45", "S -1.89 1.09 -1.46", "S 1.89 1.09 -1.46", "S -1.89 -1.09 1.46", "Zr -1.79 3.10 0.00", "Zr 1.79 -3.10 0.00", "Zr 3.59 0.00 0.00", "Zr 1.79 3.10 0.00", "Zr -1.79 -3.10 0.00", "Zr -3.59 0.00 0.00"]}], "lowest_neutral_shapes_of_the_search": [{"method": "r²SCAN+rVV10, roughly, in the small cell", "above_the_lowest_eV": 0.0, "net_spin_μB": 3, "structure": "One Mn lies on a site of Zr, with 6 S at 2.40 Å and 6 Zr at 3.64 Å."}, {"method": "r²SCAN+rVV10, roughly, in the small cell", "above_the_lowest_eV": 1.08, "net_spin_μB": 5, "structure": "One Mn lies on a site of Zr, with 6 S at 2.38 (×3), 2.39, 2.70 and 2.72 Å and 6 Zr at 3.66 (×3) and 3.67 (×3) Å."}, {"method": "r²SCAN+rVV10, roughly, in the small cell", "above_the_lowest_eV": 1.82, "net_spin_μB": 5, "structure": "One Mn lies 0.22 Å along the normal from a site of Zr, with 6 S at 2.46 (×2), 2.53 (×2), 2.63 and 2.69 Å and 4 Zr at 3.56 (×2) and 3.73 (×2) Å. Of the host's atoms, these have drawn together: S–S from 3.68 to 2.12 Å. Of the host's atoms, these have drawn apart: S–Zr from 2.57 to 3.62 Å (×2)."}], "run_times": ["r²SCAN+rVV10 single point in our DFT code (36 atoms): 11 s on 4 vCPUs (AMD EPYC).", "r²SCAN+rVV10 rough relaxations of the search, up to eight in turn, in our DFT code, 17 runs (36 atoms): 59 to 1,057 s each on 4 vCPUs (AMD EPYC, Intel Xeon).", "relaxations with a learned potential, and not DFT (36 atoms): 9 s on one shared H100.", "relaxations with the learned potential PET-MAD, and not DFT (36 atoms): 84 s on 16 vCPUs (Intel Xeon).", "r²SCAN+rVV10 single point in our DFT code, 7 runs (108 atoms): 29 to 192 s each on 16 vCPUs (AMD EPYC, Intel Xeon).", "r²SCAN+rVV10 relaxation in our DFT code, 7 runs (108 atoms): 105 to 614 s each on 16 vCPUs (AMD EPYC, Intel Xeon).", "HSE06 single point in our DFT code (108 atoms): 15 s on one H200.", "HSE06 relaxation in our DFT code, 14 runs (108 atoms): 14 to 23 s each on one H100.", "HSE06 search for a lower electronic state in our DFT code, 5 runs (108 atoms): 32 to 39 s each on one H100.", "r²SCAN+rVV10 search for a lower electronic state in our DFT code, 5 runs (108 atoms): 150 to 570 s each on 16 vCPUs (AMD EPYC, Intel Xeon).", "screened hybrid single point in our DFT code (108 atoms): 24 s on one H100.", "screened hybrid single point with a search for a lower electronic state in our DFT code, 5 runs (108 atoms): 75 to 81 s each on one H100.", "rev-vdW-DF2 single point in our DFT code (108 atoms): 21 s on 16 vCPUs (AMD EPYC).", "rev-vdW-DF2 relaxation with a search for a lower electronic state in our DFT code, 5 runs (108 atoms): 129 to 976 s each on 16 vCPUs (AMD EPYC, Intel Xeon).", "r²SCAN+rVV10 spin–orbit single point in our DFT code (108 atoms): 16 s on one H200.", "r²SCAN+rVV10 spin–orbit single point with a search for a lower electronic state in our DFT code, 5 runs (108 atoms): 25 to 35 s each on one H100."]}